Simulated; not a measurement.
{"formula": "CuBi", "space_group": "Pmma", "property": "relaxed structure and formation energy", "method": {"name": "r²SCAN+rVV10", "program": "dft", "known_error": "On layered crystals in our tests, it missed measured formation enthalpies by 0.08 eV per atom and volumes by 1.9% on average."}, "notes": ["The values with spin–orbit coupling rest on a further run, with no atom moved. All the others leave it out. In our tests on four compounds of Pb, formation energies lay 0.12 eV per atom below measured enthalpies on average without the coupling, and 0.03 below with it.", "The hull is built from a list of measured and predicted phases of these elements, in the same method. Most of those were relaxed by a learned potential and then loosely by DFT, which in a few left the potential's cell as it was.", "In our tests the cohesive energies of 22 transition metals missed by 0.4 eV per atom on average, and a compound carries its elements' errors in proportion.", "Without spin–orbit coupling, which lowers free atoms of Tl, Pb, Bi and Po, the cohesive energy is too high.", "The states at the Fermi level are averaged over about 0.1 eV.", "A label such as Cu1 counts that element's sites, in the structure's order.", "The measured crystal that matches it was made under high pressure, and may be only metastable at normal pressure.", "The formation energy is relative to fcc Cu and rhombohedral Bi."], "caution": "Some of these results are doubtful; see the notes after them.", "structure": {"cell": {"a": 5.12, "b": 4.217, "c": 8.024}, "sites": [["Cu", "2a", 0, 0, 0], ["Cu", "2f", 0.25, 0.5, 0.0784], ["Bi", "2e", 0.25, 0, 0.3115], ["Bi", "2f", 0.25, 0.5, 0.7459]], "relaxed_in": "r²SCAN+rVV10", "before_relaxation": {"source": "a measured one from the Crystallography Open Database", "space_group": "Pmma", "cell": {"a": 5.189, "b": 4.231, "c": 7.867}, "sites": [["Cu", "2a", 0, 0, 0], ["Cu", "2f", 0.25, 0.5, 0.0816], ["Bi", "2e", 0.25, 0, 0.3187], ["Bi", "2f", 0.25, 0.5, 0.7407]]}}, "values": {"formation_energy_eV_per_atom": 0.078, "energy_above_hull_meV_per_atom": 78, "cohesive_energy_eV_per_atom": 3.26, "band_gap_eV": 0.0, "states_at_fermi_level_per_eV_per_atom": 0.29, "unenhanced_sommerfeld_coefficient_mJ_per_K2_per_mol_of_atoms": 0.69, "density_g_per_cm3": 10.45, "volume_Å3_per_atom": 21.65, "magnetic_order": "none", "formation_energy_with_spin_orbit_eV_per_atom": 0.102, "band_gap_with_spin_orbit_eV": 0.0, "states_at_fermi_level_with_spin_orbit_per_eV_per_atom": 0.25, "dimensions_of_bonding": 2, "is_polar": false, "nearest_neighbours_Å": {"Cu–Cu": 2.55, "Cu–Bi": 2.67}, "neighbours": {"Cu1": "6 Cu (4 at 2.55 and 2 at 2.56 Å) and 6 Bi (2 at 2.81 and 4 at 3.20 Å)", "Cu2": "6 Cu (4 at 2.55 and 2 at 2.85 Å) and 5 Bi (1 at 2.67, 2 at 2.82 and 2 at 2.92 Å)", "Bi1": "4 Cu (2 at 2.81 and 2 at 2.82 Å) and 4 Bi at 3.35 Å", "Bi2": "7 Cu (1 at 2.67, 2 at 2.92 and 4 at 3.20 Å) and 4 Bi at 3.35 Å"}, "lowest_mixture_of_other_formulas": [{"formula": "Bi", "share_of_atoms": 0.5}, {"formula": "Cu", "share_of_atoms": 0.5}], "energy_above_that_mixture_meV_per_atom": 78}, "measured": ["Measured at 100 K: a = 5.189 Å, b = 4.231 Å and c = 7.867 Å (Clarke et al., Chemistry of Materials, 2017; COD 4002817). That crystal was made under high pressure. The relaxed volume is 0.3% larger. In the measured cell, the relaxed fractional coordinates put every atom within 0.06 Å of its measured place.", "Measured on BiCu (NiAs type, P63/mmc): band gap 0 eV (a metal, no gap).", "Measured on BiCu (phase not stated): band gap 0 eV (a metal, no gap)."], "notes_on_the_results": {"notes": ["DFT reaches this structure both by itself and after a learned potential has taken the relaxation's first steps. No distortion of lower symmetry was looked for, except any that an order of spins or orbitals brings, so the crystal may be unstable against one.", "The strongest bonds, judged by their lengths, form layers, and the shortest contact between those is Bi–Bi at 3.96 Å.", "Learned potentials relaxed some other structures of this formula and put them higher, and DFT didn't calculate them, so one may still be lower. The nearest is in space group P6_3/mmc, and is estimated to lie about 30 meV per atom higher.", "The relaxed crystal is itself among the listed phases, one from OQMD.", "No lower state came from starting with parallel spins.", "Its electrons could fill whole bands, but these overlap the next by at least 1.69 eV."]}, "run_times": {"relaxation_and_ground_state": ["The learned potential PET-MAD, first guess at the structure, which DFT may not use (8 atoms): 10 s on 4 vCPUs (Intel Xeon).", "r²SCAN+rVV10 single point, 5 runs (8 atoms): from 14 s to 38 s (both of those: 180 k-points, spin-polarised, light settings) on 4 vCPUs, summing to 2.4 min.", "r²SCAN+rVV10 relaxation, 2 runs (8 atoms): 56 s (224 k-points, 11 steps) and 94 s (480 k-points, 10 steps) on 16 vCPUs (AMD EPYC).", "r²SCAN+rVV10 relaxation, 2 runs (8 atoms, 80 k-points): 70 s (4 steps) and 85 s (6 steps) on 4 vCPUs.", "r²SCAN+rVV10 single point with band energies (8 atoms, 252 k-points, bands at 240 k-points): 10 s on 16 vCPUs (AMD EPYC).", "r²SCAN+rVV10 single point with density of states (8 atoms, 108 k-points, 864-point k-mesh for the density of states): 12 s on 16 vCPUs (AMD EPYC).", "r²SCAN+rVV10+SOC single point with density of states (8 atoms, 108 k-points, 864-point k-mesh for the density of states): 1.7 min on 16 vCPUs (AMD EPYC).", "Together these used 93 vCPU-minutes."]}}